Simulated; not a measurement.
{"formula": "EuPdPb2", "space_group": "Cmcm", "property": "Mössbauer parameters", "of": {"nucleus": "151Eu"}, "method": {"name": "r²SCAN", "program": "dft", "known_error": "In our tests its isomer shifts missed 26 measured ones by 1.3 mm/s on average, of a range of 14."}, "notes": ["The parameters are for atoms at rest. Velocities are for the γ ray of 21.54 keV. The coupling is eQVzz, for the ground level's tabulated quadrupole moment Q of +903 mb (Stone, IAEA, INDC(NDS)-0833, 2021).", "The isomer shift is against EuF₃, from the density at the nucleus by a straight line that is fitted to the measured shifts of 26 sites. It spreads the shifts of Eu(II) about half as widely again as they are measured. For Eu(III) it has held only in oxides and a fluoride. Beside Cl and Br, r²SCAN left that ion partly divalent, and its shift 4 mm/s too low. We haven't compared this nucleus's calculated couplings with measured ones.", "Spin–orbit coupling is left out, which can move the gradients at and beside Eu and Pb. In our tests it moved some heavy elements' by next to nothing, and Bi's in Bi₂Se₃ by over half.", "The gradients are those of the magnetic state, whose order, uneven filling of the orbitals or slight distortion can give a site a gradient or an asymmetry that the structure's symmetry forbids.", "In a metal, Eu that is really trivalent or of intermediate valence can come out too nearly divalent, with a shift that is several mm/s too low.", "The remaining notes are on the crystal's structure and ground state.", "r²SCAN puts Eu's filled 4f levels too high, which narrows the gap of a compound of divalent Eu or closes it, and its volume can be 5% too small.", "r²SCAN can choose the wrong magnetic order in a metal."], "caution": "The crystal's structure or ground state is in some doubt; see the notes after the results.", "structure": {"cell": {"a": 4.608, "b": 11.674, "c": 7.723}, "sites": [["Eu", "4c", 0, 0.0726, 0.25], ["Pd", "4c", 0, 0.8013, 0.25], ["Pb", "8f", 0, 0.3575, 0.0443]], "relaxed_in": "r²SCAN", "starting_structure": "a calculated one from the Open Quantum Materials Database"}, "values": {"sites": {"Eu": {"isomer_shift_mm_per_s": -10.5, "quadrupole_coupling_mm_per_s": -8.08, "Vzz_1e21_V_per_m2": -6.43, "asymmetry": 0.48, "Vzz_axis": "along b (towards a neighbouring Pd)"}}}, "ground_state": {"method": "r²SCAN", "program": "dft", "energy_above_hull_meV_per_atom": 0, "magnetic_order": "antiferromagnetic", "kind_of_order_is_decided_in_this_method": false}, "notes_on_the_results": {"notes": ["No hyperfine field is given, since in our tests at Eu and Gd its contact part was 3 to 8 times the whole measured field.", "The remaining notes are on the crystal's structure and ground state.", "The magnetic order is undecided, since the lowest states are too close to rank with confidence.", "In its magnetic order, a distortion strains the crystal by up to 0.3%, which is averaged out in the structure that is given.", "Spin–orbit coupling takes the ground state's density of states at the Fermi level from 0.45 to 0.58 per eV per atom."]}, "run_times": {"this_property": ["r²SCAN single point with electric field gradients, 2 runs (16 atoms, spin-polarised): 55 s (288 k-points) and 92 s (480 k-points) on 16 vCPUs (AMD EPYC)."]}}